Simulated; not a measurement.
{"formula": "Y12Co6Ni", "space_group": "Im-3", "property": "magnetic ordering temperature, exchange couplings and magnons", "method": {"name": "r²SCAN linear response, with a classical Monte Carlo", "program": "The DFT code and UppASD 6.0.2"}, "notes": ["The spins are turned slightly, with all the electrons free to relax, and the energy is mapped on E = −Σ J e·e over pairs of unit vectors, so a positive J favours parallel spins.", "The response is on a k-mesh of 216 points, with 202 empty bands and a smearing of 0.1 eV.", "The Curie–Weiss temperature is much rougher than an ordering temperature, and can have the wrong sign where couplings compete.", "A coupling's neighbours are the number of such pairs that an atom of its first site has, on average.", "The remaining notes are on the crystal's structure and ground state.", "r²SCAN puts the magnetic metals Cr, Fe and Co too low in energy beside many of their compounds, so one that has been made can seem unstable, most of all where that element is among its competing phases.", "r²SCAN can give a metal moments that are too large, or that the real one lacks, and can choose the wrong order."], "caution": "Some of these results are doubtful; see the notes after them.", "values": {"curie_temperature_K": 166, "mean_field_temperature_K": 347, "curie_weiss_temperature_K": 347, "model_keeps_the_order": true, "magnon_bandwidth_meV": 304, "mean_spins_within_spheres_μB": {"Co": 0.97}, "chief_couplings": [{"pair": "Co–Co", "distance_Å": 2.16, "neighbours": 1, "J_meV": 53.6}, {"pair": "Co–Co", "distance_Å": 3.89, "neighbours": 4, "J_meV": 3.5}, {"pair": "Co–Co", "distance_Å": 6.0, "neighbours": 4, "J_meV": 4.4}, {"pair": "Co–Co", "distance_Å": 6.19, "neighbours": 8, "J_meV": 1.0}, {"pair": "Co–Co", "distance_Å": 7.31, "neighbours": 4, "J_meV": -1.1}, {"pair": "Co–Co", "distance_Å": 7.69, "neighbours": 8, "J_meV": -0.38}]}, "structure": {"cell": {"a": 9.629}, "sites": [["Y", "24g", 0, 0.1903, 0.2984], ["Co", "12e", 0.1124, 0, 0.5], ["Ni", "2a", 0, 0, 0]], "relaxed_in": "r²SCAN", "starting_structure": "a calculated one from the Alexandria database"}, "ground_state": {"method": "r²SCAN", "program": "dft", "energy_above_hull_meV_per_atom": 94, "magnetic_order": "ferrimagnetic"}, "notes_on_the_results": {"notes": ["In this calculation it is a metal. The moment on Ni (0.22 μB) counts as induced, and not as a spin.", "All of one atom's couplings add up to: Co +89.7 meV. The model fades them out between 7 and 14 Å, and each sum is of the faded ones, though the chief couplings are given whole.", "In the model this order is stable against every small turn, so no spiral, canting or other order lies lower.", "Moments this small change their size as they turn, which the model leaves out, so the temperatures may be wrong by a factor of two or more.", "The magnons are from linear spin-wave theory without anisotropy, and the stiffness D of ħω = Dq² is 754 meV Å². That is an exchange stiffness A of 1.7 pJ/m. The stiffness is for the crystal's own net moment, which is 0.44 times the sum of the model's spins. With the two so far apart, neither stiffness is given as a value. The higher magnons would be broadened by the electrons' spin flips. The model holds these small moments at a fixed size, so its magnons may be far off."]}, "run_times": {"this_property": ["r²SCAN single point (19 atoms, 32 k-points, spin-polarised, light settings): 30 s on 4 vCPUs (Intel Xeon).", "r²SCAN single point with exchange couplings (19 atoms, 6×6×6 k-mesh, spin-polarised): 77 min on 16 vCPUs (Intel Xeon).", "UppASD, classical Heisenberg Monte Carlo temperature scan with the model's ground state and spin waves (6 spins and 447 couplings per cell, supercells of some thousands of spins): 25 s on 16 vCPUs (AMD EPYC).", "Together these used 21 vCPU-hours."]}}